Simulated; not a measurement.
{"formula": "MnFe2Al3", "space_group": "Pmmm", "property": "plasma frequency and Fermi velocity", "method": {"name": "r²SCAN", "program": "The DFT code and BoltzTraP2 26.3.1", "known_error": "In our tests on 28 metals, its plasma frequencies missed the measured ones by 13% in the median and were mostly too high, most of all in the magnets Fe and FeSn, at 1.7 and 2.6 times the measured."}, "notes": ["BoltzTraP2 interpolated the bands from 565 irreducible k-points. The sums over the Fermi surface are at 300 K, without spin–orbit coupling. The plasma frequency is Drude's, unscreened. All electrons are taken to have one mean free path λ, which isn't calculated. Correlations that make electrons heavier are left out.", "These are the figures of the magnetic order that is given, and can change much with that order.", "The remaining notes are on the crystal's structure and ground state.", "r²SCAN puts the magnetic metals Cr, Fe and Co too low in energy beside many of their compounds, so one that has been made can seem unstable, most of all where that element is among its competing phases.", "r²SCAN can give a metal moments that are too large, or that the real one lacks, and can choose the wrong order."], "values": {"plasma_frequency_eV": 2.77, "rms_fermi_velocity_1e5_m_per_s": 3.17, "resistivity_times_mean_free_path_1e-16_ohm_m2": 22.5, "lowest_plasma_frequency_eV": 2.6, "highest_plasma_frequency_eV": 3.03, "resistivity_times_mean_free_path_along_best_axis_1e-16_ohm_m2": 19.6, "resistivity_times_mean_free_path_along_worst_axis_1e-16_ohm_m2": 25.0}, "structure": {"cell": {"a": 2.679, "b": 3.67, "c": 8.021}, "sites": [["Mn", "1a", 0, 0, 0], ["Fe", "2q", 0, 0, 0.3359], ["Al", "1h", 0.5, 0.5, 0.5], ["Al", "2t", 0.5, 0.5, 0.1697]], "relaxed_in": "r²SCAN", "starting_structure": "a calculated one from the Alexandria database"}, "ground_state": {"method": "r²SCAN", "program": "dft", "energy_above_hull_meV_per_atom": 2, "magnetic_order": "antiferromagnetic"}, "notes_on_the_results": {"notes": ["The plasma frequency is 3.03 eV along b, 2.65 along a and 2.60 along c, with a root mean square of 2.77. On their own k-mesh, these sums have 0.38 states per eV and atom at the Fermi level.", "The resistivity times λ is 19.6 × 10⁻¹⁶ Ω m² along b, 23.7 along a and 25.0 along c, with a harmonic mean of 22.5.", "The remaining notes are on the crystal's structure and ground state.", "The crystal's relaxation began in space group P4/mmm with 6 atoms in the primitive cell, and didn't keep that symmetry."]}, "run_times": {"this_property": ["r²SCAN single point with band energies, 4 runs (12 atoms, 560 k-points, spin-polarised): from 38 s (bands at 99 k-points) to 2.2 min (bands at 320 k-points) on 4 vCPUs (Intel Xeon), summing to 5.8 min.", "r²SCAN single point with band energies (12 atoms, 560 k-points, bands at 565 k-points, spin-polarised): 81 s on 16 vCPUs (Intel Xeon).", "BoltzTraP2, band interpolation and Boltzmann transport, 3 runs (12 atoms, 12 bands): from 5 s (236 irreducible k-points) to 12 s (565 irreducible k-points) on 4 vCPUs, summing to 23 s.", "Together these used 46 vCPU-minutes."]}}